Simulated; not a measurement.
{"formula": "C12H16N6NiO2S2", "space_group": "P-1", "property": "orbital make-up of the electronic states", "method": {"name": "r²SCAN+rVV10, with Löwdin's projections of the states", "program": "our DFT code", "known_error": "In our tests on 61 crystals, our DFT code and VASP agreed within 0.05 eV on a centre and 1 point on a share nine times in ten, but another choice of orbitals often changes a share by 10 to 60% of itself, and typically moves a centre by 0.1 eV, or by 0.3 for an early metal's d and 0.7 for a metal's p."}, "notes": ["Our DFT code projects the states on free atoms' orbitals, made orthogonal by Löwdin's method, and our own script averages over energy, so counts and shares are approximate.", "A shell's centre is the mean energy of the middle 80% of its filled states, over all its element's atoms, and its marks are the means around their 10% and 90% points. Its count includes its share of the bonds, so a formally empty shell has one too.", "What a shell has below the lowest energy that is counted, as in the 2s bands of N, O and F, is left out, so its count can be short.", "Energies are from the valence-band top, and states are counted down to −12 eV. A shell may have gaps between its marks, so its centre is a mean and needn't be a level. Weight in a distant band can pull a mark far out, and the centre too.", "The shares of the highest filled and the lowest empty state are means over any states that are degenerate with them. Those within 0.3 eV can differ, since a flatter band nearby can outweigh that state.", "The rest of the states lies in shells that aren't named, such as most elements' outer s, or in no orbital, as between the atoms. Most metals' empty p shells aren't projected on, so their neighbours' counts and shares take in part of that weight.", "The remaining notes are on the crystal's structure and ground state.", "Without a U, the gap in r²SCAN+rVV10 of a compound with moments on an open d shell can be several times too narrow.", "r²SCAN+rVV10 can choose the wrong magnetic order, or give one to a crystal that really has none."], "caution": "The crystal's structure or ground state is in some doubt; see the notes after the results.", "structure": {"cell": {"a": 6.853, "b": 7.797, "c": 9.025, "alpha": 63.7, "beta": 68.02, "gamma": 81.92}, "sites": [["Ni", "1a", 0, 0, 0], ["C", "2i", 0.1313, 0.5974, 0.1777], ["C", "2i", 0.2099, 0.2632, 0.3682], ["C", "2i", 0.2111, 0.4173, 0.1947], ["C", "2i", 0.2203, 0.6994, 0.8805], ["C", "2i", 0.2926, 0.5187, 0.8976], ["C", "2i", 0.4277, 0.1962, 0.6965], ["O", "2i", 0.1279, 0.0209, 0.1677], ["N", "2i", 0.1354, 0.7365, 0.0224], ["N", "2i", 0.2567, 0.1368, 0.7926], ["N", "2i", 0.2874, 0.3788, 0.053], ["H", "2i", 0.0603, 0.6288, 0.2919], ["H", "2i", 0.0745, 0.1649, 0.4281], ["H", "2i", 0.1947, 0.9169, 0.242], ["H", "2i", 0.2021, 0.3222, 0.4593], ["H", "2i", 0.2205, 0.1353, 0.1122], ["H", "2i", 0.2255, 0.814, 0.7543], ["H", "2i", 0.3508, 0.1786, 0.351], ["H", "2i", 0.355, 0.4866, 0.7833], ["S", "2i", 0.3364, 0.719, 0.4386]], "relaxed_in": "r²SCAN+rVV10", "starting_structure": "a measured one from the Crystallography Open Database"}, "values": {"filled_shells": {"Ni 3d": {"electrons_per_atom": 8.2, "centre_eV": -1.65, "lower_mark_eV": -4.9, "upper_mark_eV": -0.3}, "C 2p": {"electrons_per_atom": 2.5, "centre_eV": -5.25, "lower_mark_eV": -8.9, "upper_mark_eV": -1.9}, "O 2p": {"electrons_per_atom": 5.0, "centre_eV": -4.94, "lower_mark_eV": -8.5, "upper_mark_eV": -2.0}, "N 2p": {"electrons_per_atom": 3.5, "centre_eV": -4.35, "lower_mark_eV": -8.5, "upper_mark_eV": -0.9}, "H 1s": {"electrons_per_atom": 0.6, "centre_eV": -6.14, "lower_mark_eV": -9.3, "upper_mark_eV": -3.5}, "S 3p": {"electrons_per_atom": 4.3, "centre_eV": -1.83, "lower_mark_eV": -5.7, "upper_mark_eV": -0.1}}, "shares_within_0.3_eV_of_the_valence_band_top_percent": {"S 3p": 44, "Ni 3d": 24, "N 2p": 21, "C 2p": 3, "O 2p": 2, "H 1s": 1, "the rest": 4}, "shares_within_0.3_eV_of_the_conduction_band_bottom_percent": {"N 2p": 54, "C 2p": 39, "H 1s": 2, "Ni 3d": 1, "the rest": 4}, "shares_of_the_highest_filled_state_percent": {"S 3p": 47, "N 2p": 22, "Ni 3d": 21, "C 2p": 3, "O 2p": 2, "H 1s": 1, "the rest": 4}, "shares_of_the_lowest_empty_state_percent": {"N 2p": 54, "C 2p": 40, "H 1s": 2, "the rest": 4}, "other_spins_edge_below_the_valence_band_top_eV": 0.0, "other_spins_edge_above_the_conduction_band_bottom_eV": 0.03, "top_and_bottom_have_opposite_spins": false}, "ground_state": {"method": "r²SCAN+rVV10", "program": "our DFT code", "energy_above_hull_meV_per_atom": 201, "magnetic_order": "ferromagnetic", "kind_of_order_is_decided_in_this_method": false}, "notes_on_the_results": {"notes": ["The remaining notes are on the crystal's structure and ground state.", "Its volume ends 7% smaller than in the measured structure from which it began. The calculation leaves out thermal and zero-point expansion.", "The magnetic order is undecided, since the lowest states are too close to rank with confidence."]}, "run_times": {"this_property": ["Our DFT code, r²SCAN+rVV10 single point with density of states (39 atoms, 4×4×4 k-mesh, 576-point k-mesh for the density of states, spin-polarised): 2.7 min on 16 vCPUs (AMD EPYC)."]}}